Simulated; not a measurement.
{"formula": "Ir3Si2", "space_group": "P-3m1", "property": "surface energy and work function", "of": {"face": "(1 0 -1 0)", "termination": "half a plane of Ir, with IrSi at 1.15 Å beneath it as cut"}, "method": {"name": "r²SCAN on a slab", "program": "dft", "known_error": "In our r²SCAN tests, work functions were 0.2 eV too low on average and up to 0.7 (37 faces of 16 crystals), and five elements' mean surface energies within 21% of measurement; compounds' are untested."}, "notes": ["The surface stress is rough: in our test on one face of a metal, it went from 0.8 to 1.9 N/m with the mesh and the thickness.", "The cut leaves half of one plane on each side, and a face that ends in a whole plane can have very different values.", "The cut breaks 24.4 Ir–Si (2.38 to 2.53 Å) and 19.5 Ir–Ir (2.85 to 2.91 Å) bonds per nm², for the two new faces together.", "The slab is bare and stoichiometric. A learned potential (PET-OMat) chose its cut and starting positions, from which r²SCAN relaxed it. A reconstruction may have been missed, and no other thickness was tried.", "The values leave out spin–orbit coupling."], "values": {"surface_energy_J_per_m2": 2.45, "work_function_eV": 4.86, "tensile_surface_stress_averaged_over_directions_N_per_m": 2.1, "outer_atoms_move_out_from_slab_middle_A": {"Ir": -0.28}}, "structure": {"cell": {"a": 3.976, "c": 5.152}, "sites": [["Ir", "1a", 0, 0, 0], ["Ir", "2d", "1/3", "2/3", 0.3272], ["Si", "2d", "1/3", "2/3", 0.7952]], "relaxed_in": "r²SCAN", "starting_structure": "a calculated one from the Open Quantum Materials Database", "slab": {"atoms": 50, "thickness_A": 17.2, "surface_cell": {"a": 5.15, "b": 7.95, "gamma": 90.0}}}, "ground_state": {"method": "r²SCAN", "program": "dft", "energy_above_hull_meV_per_atom": 0, "magnetic_order": "none"}, "notes_on_the_results": {"notes": ["Another cut of this face gives 2.48 J/m², as the mean of its two sides."]}, "run_times": {"this_property": ["The learned potential PET-OMat, first guess at the structure, which DFT may not use (5 atoms): 11 s on 4 vCPUs (AMD EPYC).", "The learned potential PET-OMat, screening and relaxations of candidate slabs, 3 runs (at most 112 atoms): from 37 s (1 face) to 2.9 min (13 faces) on 16 vCPUs (AMD EPYC), summing to 4.4 min.", "r²SCAN relaxation in a fixed cell (25 atoms, 60 k-points, cell with vacuum, 6 steps): 2.1 min on 4 vCPUs (Intel Xeon 6975P-C).", "r²SCAN relaxation in a fixed cell (30 atoms, 60 k-points, cell with vacuum, 5 steps): 4 s on one H100 GPU.", "r²SCAN single point, 4 runs: from 57 s (10 atoms, 1,456 k-points) to 3.7 min (25 atoms, 126 k-points, cell with vacuum) on 4 vCPUs, summing to 9.9 min.", "r²SCAN relaxation in a fixed cell, 3 runs (cell with vacuum): from 8 s (15 atoms, 100 k-points, 5 steps) to 59 s (50 atoms, 35 k-points, 5 steps) on 16 vCPUs (AMD EPYC), summing to 1.7 min.", "r²SCAN single point, 3 runs: from 16 s (5 atoms, 2,548 k-points) to 55 s (5 atoms, 2,926 k-points) on 4 vCPUs (AMD EPYC), summing to 90 s.", "r²SCAN single point, 3 runs: from 27 s (10 atoms, 1,463 k-points) to 92 s (50 atoms, 77 k-points, cell with vacuum) on 16 vCPUs (AMD EPYC), summing to 2.7 min.", "Together these used 3.2 vCPU-hours and 4 s of an H100.", "These runs were for 5 cuts of its faces together."]}}